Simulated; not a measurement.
{"formula": "Ca4AsS2Br", "space_group": "I4/mmm", "property": "band gap", "method": {"name": "HSE06, without phonons or spin–orbit coupling, but for the values that name the coupling", "program": "dft", "known_error": "In our tests on 150 semiconductors to which it gave 1 to 4 eV, HSE06 missed the measured gap by 0.3 eV on average, and was up to about 1 eV too narrow in ionic ones."}, "notes": ["In our tests on 16 gaps under 4 eV, HSE06 with the coupling was 0.2 eV narrower than measured on average, and it can be 1 eV narrower in an ionic crystal.", "Coordinates of k are in the reciprocal axes of the conventional cell."], "structure": {"cell": {"a": 5.808, "c": 11.759}, "sites": [["Ca", "4c", 0, 0.5, 0], ["Ca", "4e", 0, 0, 0.2375], ["As", "2a", 0, 0, 0], ["S", "4d", 0, 0.5, 0.25], ["Br", "2b", 0, 0, 0.5]], "relaxed_in": "r²SCAN+rVV10", "starting_structure": "a calculated one from the Alexandria database"}, "values": {"band_gap_eV": 2.15, "gap_type": "indirect", "valence_top_at": "zone-boundary point k = (0, 0, 1)", "conduction_bottom_at": "Γ", "least_direct_gap_eV": 2.21, "least_direct_gap_at": "zone-boundary point k = (0, 0, 1)", "band_gap_with_spin_orbit_eV": 2.08}, "ground_state": {"method": "r²SCAN+rVV10", "program": "dft", "energy_above_hull_meV_per_atom": 42, "band_gap_eV": 1.66, "magnetic_order": "none"}, "notes_on_the_results": {"notes": ["The gap with spin–orbit coupling is HSE06's, less the 0.07 eV that the coupling takes from the gap in r²SCAN on this structure."]}, "run_times": {"this_property": ["HSE06 single point with band energies (8 atoms, 75 k-points, bands at 3 k-points): 12 s on 16 vCPUs (Intel Xeon).", "r²SCAN single point, 2 runs (8 atoms): 8 s (75 k-points) and 8 s (200 k-points) on 4 vCPUs (Intel Xeon).", "r²SCAN single point with band energies, 2 runs (8 atoms, 75 k-points): 9 s (bands at 19 k-points) and 12 s (bands at 49 k-points) on 4 vCPUs (Intel Xeon).", "r²SCAN+SOC single point with band energies (8 atoms, 75 k-points, with a search for the band edges over many further k-points): 23 s on 16 vCPUs (Intel Xeon).", "Together these used 12 vCPU-minutes.", "Of these, the runs added for a study of the band edges with spin–orbit coupling (methods run: r²SCAN, r²SCAN+SOC) used 8.6 vCPU-minutes.", "A calculation may also rest on runs that weren't added for it."]}}